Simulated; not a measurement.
{"formula": "SrIr2Ga2B", "space_group": "P4/mmm", "property": "optical response and colour of a metal", "method": {"name": "r²SCAN", "program": "dft", "known_error": "In our tests on 21 metals, its reflectance near 633 nm missed the measured one by 4 percentage points in the median, but by 19 to 28 in copper, TiN and AuAl₂, and in an earlier test by 38 in VN."}, "notes": ["The spectrum is that of independent particles, without local fields or spin–orbit coupling. The free electrons' damping isn't calculated, but taken as 0.1 eV. The transitions between bands are smeared by 0.1 eV, and their lifetimes, which would smooth peaks and dips, are left out.", "A reflectance is a flat surface's at normal incidence, and the colour is that of its mirror reflection in daylight. They and ε are means over polarisations. The film is free-standing and has that mean ε, and the sunlight is AM1.5G. The sphere is far smaller than the wavelength, and a value for a range is a mean over photon energy. The dip is the lowest clear local minimum from 390 to 750 nm, and its place is only rough.", "The lowest plasmon is taken as the first energy at which ε₁ rises through zero with an ε₂ under 2, or under 5 if that zero is sharp. The strongest peak of energy loss can lie far higher. Over 8 eV ε₁ often grazes zero, so the plasmon can be many eV wide, and another zero could have counted. Its energy hasn't been tested against measurement."], "values": {"unscreened_plasma_energy_of_free_electrons_eV": 3.47, "least_unscreened_plasma_energy_over_polarisations_eV": 3.35, "polarisation_of_plasmon_and_onset": "none, as they are those of the mean ε", "lowest_plasmon_eV": 14.95, "interband_onset_eV": null, "reflectance_percent": {"450 nm": 41, "550 nm": 39, "633 nm": 47, "650 nm": 46}, "permittivity_at_633_nm": {"ε1": 5.4, "ε2": 17}, "dip_in_reflectance": {"wavelength_nm": 510, "reflectance_percent": 38}, "interband_ε2": {"0.5 eV": 13, "0.75 eV": 11, "1 eV": 13, "1.25 eV": 23, "1.5 eV": 13, "2 eV": 16, "3 eV": 13, "5 eV": 9.5}, "colour_CIELAB": {"L*": 70, "a*": 6, "b*": 0, "C*": 6}, "sunlight_absorbed_by_an_opaque_piece_percent": 55, "daylight_through_a_10_nm_film_percent": 35, "width_of_hyperbolic_range_eV": 0.0, "absorption_of_a_small_sphere_in_water_um2_per_um3": {"400 to 700 nm": 13, "700 to 1350 nm": 6.2}, "mean_interband_ε2_from_800_to_2500_nm": 15}, "structure": {"cell": {"a": 4.16, "c": 5.85}, "sites": [["Sr", "1a", 0, 0, 0], ["Ir", "2e", 0, 0.5, 0.5], ["Ga", "2h", 0.5, 0.5, 0.2257], ["B", "1b", 0, 0, 0.5]], "relaxed_in": "r²SCAN", "starting_structure": "a calculated one from the Alexandria database"}, "ground_state": {"method": "r²SCAN", "program": "dft", "energy_above_hull_meV_per_atom": 81, "magnetic_order": "none"}, "notes_on_the_results": {"notes": ["The free electrons' plasma energy is 3.47 eV (3.3 across c and 3.7 along c). The mean ε₁ first rises through zero at 0.77 eV, but with an ε₂ of 13 that is too damped to count as a plasmon. The lowest zero that is sharp, or has little loss, is the plasmon at 14.95 eV.", "Up to 8 eV, the mean ε₂ of the transitions between bands has local peaks of 27 at 1.2 eV, 17 at 1.9 eV, 13 at 2.9 eV and 8.7 at 6.3 eV. It is already over 1 at 0.3 eV, the lowest energy that is looked at, so no onset is given. A clear window, in which it stays under 1 just above the plasmon, is looked for only where the plasmon lies under 5 eV.", "Between 0.5 and 5 eV, a small sphere of it in water absorbs with its most prominent peak at 1.44 eV, where its cross-section for each volume is 9.0 μm² per μm³ and ε is 3.4 + 13i for the polarisation that absorbs most. By 5 eV that cross-section has risen further, to 50. The sphere's plasmon needs ε₁ near −3.5 and a small ε₂.", "From 5.29 eV to 6.39 eV, ε₁ is negative for one polarisation and positive for another, and that is the widest of several such stretches. But to count as hyperbolic it has to be larger in size than ε₂ in both, and no such range is 0.05 eV wide. Within that stretch it comes nearest at 5.74 eV, where ε is 1.7 + 6.9i across c and −1.4 + 5.5i along c."]}, "run_times": {"this_property": ["r²SCAN single point with independent-particle optics (6 atoms, 576 k-points, 84 bands, k·p interpolation between the k-points): 62 s on 4 vCPUs (AMD EPYC)."]}}